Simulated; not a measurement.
{"formula": "InAsO3", "space_group": "R3m", "property": "dielectric response", "method": {"name": "r²SCAN perturbation theory, at 0 K", "program": "our DFT code", "known_error": "In our tests against measurements, in r²SCAN, electronic permittivities of main-group and closed-shell compounds were typically 4% too high (65 crystals), and static ones under 20 were 4% off (85, mostly measured at room temperature)."}, "notes": ["The indices and the reflectance, at normal incidence, hold well below the gap and above the vibrations, and the polarisability is by Clausius and Mossotti's relation. A single permittivity is a mean over directions, and the single index and the reflectance follow from the mean electronic permittivity. The principal indices are listed lowest first, and the birefringence is their spread.", "Tensors have x along a and y in the plane of a and b, and a Born tensor is that of the atom at its site's listed position, with a row for each direction of the field.", "The listed frequencies are harmonic, at Γ and transverse, with each degenerate set given once. Stability away from Γ wasn't calculated.", "The static permittivity is for a cell that keeps its shape, so it leaves out any part from a piezoelectric strain.", "The remaining notes are on the crystal's structure and ground state.", "The gap in r²SCAN is typically 20 to 30% too narrow, by our tests."], "structure": {"cell": {"a": 5.813, "c": 7.986}, "sites": [["In", "3a", 0, 0, 0], ["As", "3a", 0, 0, 0.3554], ["O", "9b", 0.1885, 0.8115, 0.8898]], "relaxed_in": "r²SCAN", "starting_structure": "a calculated one from the Alexandria database"}, "values": {"static_permittivity": 7.24, "electronic_permittivity": 3.54, "ionic_permittivity": 3.7, "refractive_index": 1.88, "principal_refractive_indices": [1.846, 1.898, 1.898], "birefringence": 0.052, "reflectance_below_the_gap": 0.093, "electronic_polarisability_Å3_per_formula_unit": 8.52, "static_permittivity_tensor": [[7.73, 0, 0], [0, 7.73, 0], [0, 0, 6.25]], "electronic_permittivity_tensor": [[3.6, 0, 0], [0, 3.6, 0], [0, 0, 3.41]], "born_charges_e": [{"site": "In", "mean": 3.45, "tensor": [[3.48, 0, 0], [0, 3.48, 0], [0, 0, 3.37]]}, {"site": "As", "mean": 2.35, "tensor": [[2.61, 0, 0], [0, 2.61, 0], [0, 0, 1.84]]}, {"site": "O", "mean": -1.93, "tensor": [[-2.48, 0.78, -0.37], [0.78, -1.58, 0.21], [0.21, -0.12, -1.74]]}], "infrared_active_frequencies_cm-1": [169, 221, 293, 461, 515, 610, 759], "permittivity_that_each_adds": [0.53, 0.46, 1.24, 0.06, 0.49, 0.93, 0.0], "other_optical_frequencies_cm-1": [145], "highest_polar_longitudinal_frequency_cm-1": 759}, "ground_state": {"method": "r²SCAN", "program": "our DFT code", "energy_above_hull_meV_per_atom": 39, "magnetic_order": "none"}, "repeats": [{"of": "the dielectric response", "report": ["VASP calculated the response to a field from finite fields, and the vibrations at Γ from displacements in r²SCAN, for the crystal as our DFT code relaxed it.", "Electronic permittivity ε∞, with the ions held: 3.60 in the plane of a and b and 3.41 along c, with a mean of 3.54. Well below the gap and above the vibrations, the mean gives a refractive index of 1.881, and the birefringence is 0.051, with the lower index for a field along c.", "Born charges in e, as means over directions: In +3.43, As +2.35 (principal values +1.85, +2.60 and +2.60), O −1.93 (principal values −2.93, −1.73 and −1.12). For a shift and a field along c they are +3.36, +1.85 and −1.74.", "Static permittivity, with the ions free and the cell held: 7.72 in the plane of a and b and 6.24 along c, with a mean of 7.22. Of the 3.68 that the ions add to the mean, 1.24 comes from the vibration at 292 cm⁻¹ (kinetic energy 88% O), 0.93 from that at 611 cm⁻¹ (91% O) and 0.53 from that at 168 cm⁻¹ (44% As, 42% In and 15% O). The polar vibrations' mean frequency, weighted by what each adds and taken over inverse squares, is 279 cm⁻¹.", "Optical vibrations at Γ, without the longitudinal shift, in cm⁻¹: 142, 168* (×2), 220*, 292* (×2), 462* (×2), 515*, 611* (×2), 757*. Those marked * are infrared-active. The lowest one's kinetic energy is 100% O, and the highest one's 95% O. With the field that a long polar wave brings, the highest frequency in any direction is 757 cm⁻¹.", "VASP's response to a field is on a fixed k-mesh, and unlike our DFT code's has no test of its own error. We set its finite fields up to 2.5 times as strong as those from which VASP warns of tunnelling."]}], "notes_on_the_results": {"notes": ["Of the 3.70 that the ions add to the mean permittivity, 1.24 comes from the vibration at 293 cm⁻¹ (kinetic energy 88% O), 0.93 from that at 610 cm⁻¹ (91% O) and 0.53 from that at 169 cm⁻¹ (44% As, 42% In and 15% O). The polar vibrations' mean frequency, weighted by what each adds and taken over inverse squares, is 280 cm⁻¹.", "The lowest optical vibration's kinetic energy is 100% O, and the highest one's 95% O."]}, "run_times": {"this_property": ["Our DFT code, r²SCAN DFPT Γ-point phonons, permittivity and Born charges with their ground state (5 atoms, 112 k-points, further k-points of its own for the field's response): 25 s on 4 vCPUs (Intel Xeon 6975P-C)."]}}